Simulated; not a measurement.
{"formula": "La4FeSb2S10", "space_group": "Pbcm", "property": "altermagnetism and spin splitting", "method": {"name": "r²SCAN", "program": "dft", "known_error": "Its classing of a given order agreed with a second analysis for all 137 antiferromagnets in our tests, so it is as sure as the calculated order and structure."}, "notes": ["In the calculated order, spins are opposed in all of the Fe–Fe pairs at 5.35 Å and in none at 6.68 Å. The real crystal's pattern can be another.", "The values leave out spin–orbit coupling.", "The remaining notes are on the crystal's structure and ground state.", "r²SCAN can choose the wrong magnetic order, or give one to a crystal that really has none."], "caution": "The crystal's structure or ground state is in some doubt; see the notes after the results.", "values": {"is_altermagnet": false, "largest_spin_moment_within_a_sphere_μB": 3.19, "best_other_order_less_best_altermagnet_meV_per_magnetic_atom": -15}, "structure": {"cell": {"a": 15.109, "b": 7.679, "c": 13.352}, "sites": [["La", "4c", 0.1245, 0.25, 0], ["La", "4c", 0.6256, 0.25, 0], ["La", "4d", 0.1907, 0.618, 0.25], ["La", "4d", 0.4376, 0.3773, 0.25], ["Fe", "4c", 0.3767, 0.25, 0], ["Sb", "4d", 0.0366, 0.9566, 0.25], ["Sb", "4d", 0.2841, 0.0455, 0.25], ["S", "4d", 0.1265, 0.2354, 0.25], ["S", "4d", 0.3739, 0.7598, 0.25], ["S", "8e", 0.0441, 0.5744, 0.1049], ["S", "8e", 0.2088, 0.588, 0.605], ["S", "8e", 0.2914, 0.0768, 0.6012], ["S", "8e", 0.4639, 0.0884, 0.1045]], "relaxed_in": "r²SCAN", "starting_structure": "a measured one from the Crystallography Open Database"}, "ground_state": {"method": "r²SCAN", "program": "dft", "energy_above_hull_meV_per_atom": 0, "magnetic_order": "antiferromagnetic"}, "notes_on_the_results": {"notes": ["It isn't an altermagnet, since an inversion takes one spin's atoms to the other's, which makes the two spins' bands the same at every k-point. Of the orders that were searched, the best altermagnet lies 15 meV per Fe higher. That compares the best order of each sort on the structure and k-points of the search's rougher runs, and so leaves out what each gains by relaxing.", "The remaining notes are on the crystal's structure and ground state.", "The ground state's band edges weren't searched for again with spin–orbit coupling, so its gap with that may be too wide.", "Without a U, the gap in r²SCAN of a compound with moments on an open d shell can be several times too narrow."]}}